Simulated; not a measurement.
{"material": "amorphous Pb₂₆Al₁₇Bi₁₂Te₄₅ oxide", "nominal_atomic_percent": {"Al": 6.55, "Bi": 4.62, "O": 61.46, "Pb": 10.02, "Te": 17.34}, "how_its_cells_were_made": "The learned potential PET-MAD-S 1.6 cooled 6 melts of about 100 atoms (starting temperature 3200 to 3500 K) at 71 to 77 K/ps, with its pressure corrected to DFT's, to 45% of their starting temperature, and then to 300 K in a few ps. VASP, in r²SCAN+rVV10 without spin, then relaxed each glass's atoms and volume at 0 K. Springs kept the hot anions from pairing. So fast a quench leaves more disorder than a real glass has, and the composition may really crystallise or unmix.", "cell": "Number 2 of 6. One cell's values scatter about the glass's.", "atoms_in_the_cell": {"Al": 6, "Bi": 4, "O": 61, "Pb": 10, "Te": 18}, "structure": {"method": "A learned potential's quench, last relaxed in r²SCAN+rVV10 by our DFT code.", "cubic_cell_side_angstrom": 11.779, "positions_angstrom": {"Al": [[4.93, 1.62, 4.55], [9.51, 11.06, 1.81], [2.22, 0.48, 5.8], [6.62, 11.28, 3.36], [9.37, 7.53, 10.35], [5.24, 4.17, 10.7]], "Bi": [[6.69, 9.26, 0.1], [6.89, 6.07, 8.05], [1.46, 5.06, 5.92], [7.94, 2.31, 9.51]], "O": [[8.31, 0.09, 9.59], [10.44, 9.55, 2.17], [6.82, 8.92, 9.7], [6.51, 4.38, 0.13], [1.42, 3.44, 7.86], [10.98, 11.31, 4.18], [10.96, 7.24, 11.13], [11.55, 3.06, 1.64], [3.88, 1.17, 5.91], [2.16, 6.34, 7.59], [4.93, 2.41, 10.57], [3.88, 9.52, 4.37], [8.24, 9.93, 7.47], [5.91, 8.72, 7.12], [4.65, 3.27, 4.06], [6.81, 10.7, 5.02], [8.86, 9.19, 4.64], [6.56, 9.57, 2.74], [8.33, 5.91, 10.52], [7.67, 1.7, 7.45], [8.12, 0.02, 2.61], [2.63, 4.95, 2.36], [2.32, 0.18, 4.01], [8.17, 6.44, 5.9], [4.16, 2.85, 1.29], [10.03, 2.53, 9.54], [1.66, 10.51, 6.22], [5.06, 6.31, 6.83], [1.12, 6.87, 1.22], [8.45, 4.4, 7.86], [3.83, 5.11, 11.16], [11.13, 11.07, 7.84], [10.74, 0.53, 1.6], [4.15, 9.1, 11.55], [0.68, 6.48, 3.9], [9.83, 2.26, 3.66], [6.73, 1.68, 4.89], [6.18, 3.89, 6.53], [3.14, 6.19, 4.84], [0.47, 8.5, 7.93], [11.31, 4.41, 11.16], [3.27, 0.51, 0.39], [5.25, 11.48, 10.67], [8.93, 10.74, 0.16], [9.54, 6.88, 8.63], [9.11, 2.67, 0.24], [3.49, 4.13, 6.32], [4.07, 9.83, 8.8], [0.87, 1.74, 5.69], [5.08, 0.36, 3.26], [11.1, 6.0, 6.77], [10.69, 3.45, 6.76], [1.33, 9.66, 2.83], [2.01, 7.73, 10.11], [8.42, 7.95, 0.11], [5.98, 7.12, 0.19], [9.72, 9.25, 9.75], [7.72, 7.15, 3.21], [1.96, 0.68, 7.76], [7.74, 4.46, 3.85], [5.8, 4.65, 9.15]], "Pb": [[2.28, 3.83, 0.35], [8.86, 11.42, 5.85], [0.65, 8.73, 0.1], [8.03, 2.43, 2.31], [5.02, 4.63, 2.29], [4.28, 7.13, 10.11], [3.79, 2.49, 7.86], [3.71, 8.39, 6.52], [9.97, 8.32, 6.96], [10.89, 5.79, 1.1]], "Te": [[0.86, 6.9, 8.86], [11.43, 9.56, 3.79], [6.49, 10.1, 8.22], [11.45, 1.65, 2.97], [10.88, 2.6, 11.4], [7.03, 8.76, 4.45], [4.94, 1.31, 0.37], [7.72, 2.92, 5.97], [7.55, 6.04, 0.45], [0.16, 2.09, 7.43], [9.83, 11.02, 10.28], [10.28, 4.92, 8.13], [8.8, 5.95, 4.21], [4.84, 5.06, 5.37], [3.59, 10.57, 10.49], [2.22, 6.74, 2.9], [3.2, 10.62, 3.07], [1.14, 10.61, 8.04]]}}, "density": {"method": "The volume that VASP's r²SCAN+rVV10 gave after the learned potential's quench.", "known_error": "It was 4% from the measured density (root mean square) in 45 oxide glasses and dense films.", "g_per_cm3": 6.44}, "thermal_conductivity": {"method": "Calculated by the harmonic theory of Allen and Feldman, in r²SCAN+rVV10 without spin, by our plane-wave PAW DFT code. That relaxed the cell's atoms again at its volume, to 0.003 eV/Å, and found its force constants by perturbation theory, at 500 eV and Γ. They were interpolated to 4×4×4 wavevectors, with the long-ranged forces of the Born charges. A mode's diffusivity sums its couplings to the others by the heat flux, and we gave that sum's delta function a Gaussian's standard deviation of 0.9 meV, which is four spacings of the lower half of the modes. The modes have Bose–Einstein statistics, and the structure is frozen at every temperature. Anharmonicity, the long free paths of sound waves, any electrons' heat and a film's interfaces are left out.", "known_error": "It usually reads low, and it failed its check on films. For about 55 bulk oxide glasses at room temperature, it gave a median 0.8 of the measured value, and 0.65 to 1.1 for eight in ten. About a quarter of those were measured as diffusivities, which we multiplied by our own heat capacities. For 19 oxide and nitride films the median was 0.8 too, but that range was 0.5 to 1.6, and it predicted the changes between one laboratory's films no better than assuming none. In–Zn and In–Ga–Zn oxides read 0.45 to 0.75, and no oxide of Hf or Zr could be checked. Other temperatures are nearly unchecked, and the cold values can be much lower still, as Si₃N₄'s was at 100 K.", "cautions": ["Some of these results are doubtful; see the notes after them."], "at_300_k_w_per_m_k": 0.418, "along_x_y_and_z_at_300_k_w_per_m_k": [0.419, 0.433, 0.403], "by_temperature_w_per_m_k": {"100 K": 0.249, "150 K": 0.316, "200 K": 0.362, "250 K": 0.395, "300 K": 0.418, "400 K": 0.447, "500 K": 0.463, "600 K": 0.473}, "notes_on_the_results": {"cautions": ["In this cell, some interpolated modes away from Γ are imaginary, and are left out."]}}, "dielectric_response": {"method": "Perturbation theory in r²SCAN+rVV10 by our DFT code, on a shifted 2×2×2 mesh, with the ions' part from the harmonic modes at Γ. One soft mode can dominate that part in a cell.", "known_error": "These weren't themselves checked against measurements. In 356 oxide cells both constants were a median 2% above those of a method in VASP, whose static constant erred by about 25% against measured oxides. That one was 1.6 to 1.8 times too high for five of nine films with much La or Zr, and only 0.4 to 0.6 of the four highest measured constants, those of Nb₂O₅, SrTa₂O₆, LaLuO₃ and a bismuth borate.", "electronic_dielectric_constant": 4.44, "static_dielectric_constant": 30.3, "mean_born_charges_e": {"Al": 2.91, "Bi": 4.28, "O": -2.21, "Pb": 3.09, "Te": 3.84}}, "run_times": ["r²SCAN+rVV10 relaxation, perturbation theory with a field and Allen–Feldman sums in our DFT code (99 atoms): 758 s on 16 vCPUs (AMD EPYC)."]}